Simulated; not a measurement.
{"material": "amorphous SiO₂/largely crystalline HfO₂ with an oxide layer of 50% Nb and 50% Tl", "family": "dipole layers between amorphous silica and largely crystalline hafnia", "design": {"dopant": "Nb", "codopant": "Tl", "share": 50}, "added_cations_1e14_per_cm2": {"Nb": 3.63, "Tl": 3.63}, "method": "Learned potentials made this structure. NEP89 quenched the two films, and PET-MAD relaxed them, and then, with every mass set to 25 u, melted the middle of the stack at 5000 K, held it at 3200 K for 4.5 ps, cooled it to 1400 K in 9 ps and then to 100 K, and relaxed it. r²SCAN at 500 eV (PAW, Γ point, dipole correction) then relaxed it for up to 12 steps, towards 0.12 eV/Å. Atoms tagged 0 stayed where the potentials put them, and those tagged 2 moved as one body. The undoped stacks' and crystalline oxides' values were calculated beforehand in the DFT code, with the same PAW files. A threshold shift is the vacuum step of a blank, which is the same stack with a layer of HfO₂, less this stack's.", "check_against_measurements": "This method missed its check: for six elements, differences between mean shifts were 0.32 V off, where 0.25 was allowed and predicting no change gives 0.44. That supports a large change's direction, and not its size. The other quantities are unchecked. No measured shift was compared for Nb. No measured shift was compared for Tl.", "limits": "There is no silicon channel, gate metal or fixed charge, and the layer was put at the interface by hand. The potentials have no explicit long-range electrostatics. PET-MAD's energies favour large dipoles more than r²SCAN's do, so it probably exaggerates differences between layers. The slab's free faces can set its gap. The melt's height is fixed by an assumed volume for each oxide, which the added thickness mostly repeats.", "note": "This is one small glass. Its step scatters from glass to glass by 0.6 to 1.2 V, depending on the layer, so only the mean of many is a prediction. A state's shares are as the DFT code divides it among the atoms, and another division would give other shares.", "zero_of_the_shifts": "The blank only adds HfO₂ to HfO₂, which should shift nothing, yet its vacuum step lies 0.26 ± 0.05 V from that of the stack with no layer, for an unknown cause. So the zero of these shifts is unsure by about that much, and those from the blank were mostly more negative than the measured ones.", "threshold_shift_of_all_cells_V": {"mean": -0.577, "standard_error": 0.077, "cells": 125, "mean_from_the_stack_with_no_layer": -0.313}, "r2SCAN": {"vacuum_step_hafnia_less_silica_eV": -0.079, "slab_gap_eV": 2.906, "highest_filled_state_shares": {"Si": 0.0, "O": 0.92, "Hf": 0.07, "Nb": 0.0, "Tl": 0.0}, "lowest_empty_state_shares": {"Si": 0.02, "O": 0.33, "Hf": 0.02, "Nb": 0.62, "Tl": 0.01}, "threshold_shift_V": -1.448, "largest_force_left_eV_per_angstrom": 0.183, "dopants": {"Nb": {"effective_coordination_number": 4.7, "oxygen_bond_angstrom": 1.924, "share_of_its_oxygens_on_Si": 0.33, "share_of_its_oxygens_on_Hf": 0.62}, "Tl": {"effective_coordination_number": 4.12, "oxygen_bond_angstrom": 2.736, "share_of_its_oxygens_on_Si": 0.58, "share_of_its_oxygens_on_Hf": 0.42}}, "Si_O_Si_bridges": 43, "oxygens_on_one_Si": 10, "O_O_bonds": 0}, "structure_from_the_learned_potentials": {"cell_angstrom": [10.5, 10.5, 30.0], "elements": "Si Si O O Si O Si O Si Si O O O O O O Si O O Si O O Si O O O O O Si O O O O Si O O Si Si O O Si O Si Si O O Si Si O O O O O O Si O O O O O O O Si O O Si O Si Si O O Si O O O Hf Hf O Hf Hf O Hf Hf O O O O O O Hf O O O O O O O O O Hf Hf O O O Hf Hf O O O Hf O O O O Hf O Hf O O Hf Hf O Hf Hf Hf Hf O O O O O Hf O Hf O O O O O Hf O O O Hf O O Nb O O O Tl Tl O Tl Nb O O O Tl O O Nb O Nb", "tags": "10101111000111100010000110110000000110011110001110101001110001100001000111221222111212212211122122212112111212222121112212112121112222112121112211111111111111111111", "positions_angstrom": [[0.251, 7.129, 14.322], [3.743, 7.962, 6.418], [8.888, 2.774, 12.215], [6.683, 7.696, 8.313], [9.366, 9.331, 12.489], [1.223, 7.739, 9.791], [6.4, 10.058, 12.162], [2.719, 5.626, 9.477], [7.82, 4.75, 7.471], [2.595, 2.684, 7.747], [5.491, 1.182, 6.584], [2.695, 4.91, 15.077], [5.249, 9.18, 12.938], [4.524, 6.018, 16.742], [6.223, 9.93, 10.564], [7.615, 5.301, 8.989], [2.109, 6.927, 8.727], [10.08, 1.79, 8.583], [8.288, 5.198, 12.397], [6.416, 6.373, 9.197], [4.412, 10.348, 8.546], [3.906, 3.559, 8.066], [4.159, 0.345, 7.01], [0.579, 1.794, 11.12], [6.38, 6.495, 10.816], [9.396, 4.462, 7.307], [6.658, 6.964, 13.369], [4.207, 1.046, 10.886], [6.806, 7.455, 6.701], [1.114, 6.364, 7.595], [6.284, 1.548, 9.08], [2.072, 2.208, 9.183], [2.573, 7.153, 5.566], [4.028, 4.717, 9.187], [5.128, 5.672, 8.534], [4.197, 2.742, 13.072], [0.008, 8.799, 9.589], [6.64, 1.864, 7.515], [7.368, 5.939, 6.445], [4.084, 6.932, 13.796], [10.164, 1.839, 12.462], [9.934, 8.294, 13.564], [0.776, 1.34, 9.59], [9.496, 8.738, 6.773], [3.752, 9.564, 6.118], [1.523, 3.654, 7.074], [2.856, 5.892, 13.808], [4.286, 4.062, 12.122], [4.437, 3.962, 10.534], [0.493, 5.216, 5.378], [7.782, 9.39, 12.649], [6.892, 3.44, 7.238], [1.614, 6.884, 13.52], [9.544, 8.254, 8.334], [1.056, 6.641, 6.003], [9.676, 8.857, 10.963], [0.794, 10.223, 9.425], [3.028, 4.996, 12.455], [3.296, 7.754, 7.982], [2.926, 1.389, 6.856], [8.011, 1.134, 7.118], [5.678, 4.129, 18.921], [5.396, 7.842, 13.891], [10.473, 7.84, 5.82], [5.292, 7.533, 6.085], [9.605, 1.288, 7.089], [10.063, 10.273, 6.708], [5.22, 0.517, 9.81], [0.107, 3.94, 6.37], [7.954, 8.522, 6.231], [10.096, 2.412, 5.981], [6.82, 5.809, 12.26], [8.677, 2.607, 20.832], [0.386, 9.122, 20.986], [1.826, 4.092, 22.805], [8.545, 0.59, 24.187], [4.041, 0.715, 20.642], [4.544, 7.596, 22.612], [3.298, 0.593, 24.197], [5.959, 2.342, 23.086], [5.666, 5.842, 20.925], [5.238, 1.117, 17.052], [7.413, 3.948, 16.622], [9.796, 4.095, 22.601], [5.722, 2.467, 21.016], [9.795, 0.593, 22.605], [4.594, 2.346, 24.563], [6.956, 2.113, 17.407], [4.544, 0.596, 22.609], [0.712, 5.843, 23.087], [2.992, 4.411, 18.521], [9.966, 5.73, 14.239], [0.306, 7.088, 18.678], [9.793, 7.594, 22.602], [1.825, 7.594, 22.807], [6.462, 1.123, 12.646], [9.843, 2.345, 24.561], [7.403, 9.344, 24.611], [7.402, 5.838, 24.616], [3.778, 4.227, 16.636], [5.959, 9.343, 23.089], [0.411, 5.887, 20.991], [8.185, 4.013, 18.8], [2.152, 2.343, 24.622], [6.886, 5.879, 19.221], [7.125, 2.268, 19.525], [3.119, 5.841, 20.746], [2.153, 9.343, 24.621], [0.408, 3.99, 19.334], [3.297, 7.593, 24.199], [7.074, 0.592, 22.795], [4.544, 4.1, 22.611], [1.824, 0.593, 22.809], [3.222, 9.441, 20.36], [0.712, 2.342, 23.09], [3.094, 2.422, 20.531], [4.565, 7.906, 17.092], [5.316, 0.914, 19.122], [9.844, 9.339, 24.561], [8.548, 7.589, 24.188], [1.69, 5.687, 19.348], [7.401, 2.34, 24.61], [9.801, 7.672, 20.453], [6.742, 9.48, 19.264], [0.711, 9.342, 23.09], [4.134, 7.677, 20.517], [7.075, 4.093, 22.796], [5.471, 0.911, 15.04], [5.777, 9.636, 17.462], [9.25, 3.849, 15.829], [7.071, 7.59, 22.803], [3.297, 4.092, 24.198], [9.843, 5.84, 24.558], [8.547, 4.09, 24.186], [7.937, 0.473, 19.409], [5.489, 3.553, 15.739], [4.594, 5.843, 24.573], [7.256, 5.843, 17.188], [2.151, 5.843, 24.618], [4.294, 4.075, 20.416], [5.741, 4.62, 12.627], [5.482, 7.521, 18.952], [4.596, 9.345, 24.567], [5.957, 5.84, 23.094], [5.654, 8.226, 15.4], [0.499, 7.579, 15.854], [9.452, 4.225, 20.452], [0.574, 9.838, 17.856], [3.586, 2.137, 17.02], [8.075, 7.993, 19.341], [2.892, 0.076, 12.484], [9.901, 4.735, 10.471], [2.944, 8.942, 16.545], [0.936, 1.936, 17.579], [5.842, 2.33, 13.975], [5.717, 9.292, 20.965], [8.411, 5.829, 20.582], [9.981, 0.282, 12.856], [8.128, 8.035, 16.238], [0.268, 2.757, 13.695], [2.828, 7.374, 18.594], [1.36, 8.348, 17.429], [7.464, 3.287, 14.401], [9.249, 3.993, 13.919]]}, "structure_after_r2SCAN": {"cell_angstrom": [10.5, 10.5, 30.0], "elements": "Si Si O O Si O Si O Si Si O O O O O O Si O O Si O O Si O O O O O Si O O O O Si O O Si Si O O Si O Si Si O O Si Si O O O O O O Si O O O O O O O Si O O Si O Si Si O O Si O O O Hf Hf O Hf Hf O Hf Hf O O O O O O Hf O O O O O O O O O Hf Hf O O O Hf Hf O O O Hf O O O O Hf O Hf O O Hf Hf O Hf Hf Hf Hf O O O O O Hf O Hf O O O O O Hf O O O Hf O O Nb O O O Tl Tl O Tl Nb O O O Tl O O Nb O Nb", "tags": "10101111000111100010000110110000000110011110001110101001110001100001000111221222111212212211122122212112111212222121112212112121112222112121112211111111111111111111", "positions_angstrom": [[0.19, 7.092, 14.215], [3.743, 7.962, 6.418], [8.83, 2.77, 12.16], [6.683, 7.696, 8.313], [9.291, 9.316, 12.447], [1.223, 7.752, 9.783], [6.338, 10.143, 12.154], [2.713, 5.622, 9.461], [7.82, 4.75, 7.471], [2.595, 2.684, 7.747], [5.491, 1.182, 6.584], [2.64, 5.059, 15.069], [5.186, 9.248, 12.89], [4.262, 6.382, 16.707], [6.206, 9.981, 10.559], [7.615, 5.301, 8.989], [2.109, 6.927, 8.727], [10.08, 1.79, 8.583], [8.165, 5.187, 12.453], [6.416, 6.373, 9.197], [4.412, 10.348, 8.546], [3.906, 3.559, 8.066], [4.159, 0.345, 7.01], [0.547, 1.844, 11.133], [6.361, 6.508, 10.816], [9.396, 4.462, 7.307], [6.647, 7.069, 13.377], [4.155, 1.057, 10.869], [6.806, 7.455, 6.701], [1.114, 6.364, 7.595], [6.284, 1.548, 9.08], [2.072, 2.208, 9.183], [2.573, 7.153, 5.566], [4.028, 4.717, 9.187], [5.128, 5.672, 8.534], [4.066, 2.84, 13.043], [-0.004, 8.802, 9.596], [6.64, 1.864, 7.515], [7.368, 5.939, 6.445], [4.127, 6.962, 13.737], [10.088, 1.823, 12.463], [9.774, 8.193, 13.474], [0.767, 1.357, 9.614], [9.496, 8.738, 6.773], [3.752, 9.564, 6.118], [1.523, 3.654, 7.074], [2.816, 6.041, 13.813], [4.168, 4.181, 12.139], [4.403, 4.009, 10.565], [0.493, 5.216, 5.378], [7.724, 9.49, 12.636], [6.892, 3.44, 7.238], [1.676, 7.175, 13.613], [9.544, 8.254, 8.334], [1.056, 6.641, 6.003], [9.6, 8.828, 10.924], [0.766, 10.236, 9.463], [2.917, 5.136, 12.442], [3.296, 7.754, 7.982], [2.926, 1.389, 6.856], [8.011, 1.134, 7.118], [5.138, 4.567, 18.651], [5.367, 7.946, 13.875], [10.473, 7.84, 5.82], [5.292, 7.533, 6.085], [9.605, 1.288, 7.089], [10.063, 10.273, 6.708], [5.191, 0.544, 9.81], [0.107, 3.94, 6.37], [7.954, 8.522, 6.231], [10.096, 2.412, 5.981], [6.736, 5.874, 12.299], [8.444, 2.938, 20.758], [-0.065, 9.536, 20.865], [1.356, 4.509, 22.711], [8.076, 1.008, 24.093], [3.708, 1.079, 20.529], [4.074, 8.014, 22.518], [2.829, 1.01, 24.103], [5.49, 2.76, 22.992], [5.237, 6.192, 20.793], [5.029, 1.558, 16.987], [7.23, 4.228, 16.648], [9.326, 4.512, 22.507], [5.356, 2.912, 20.895], [9.325, 1.011, 22.511], [4.125, 2.764, 24.469], [6.841, 2.376, 17.459], [4.075, 1.014, 22.515], [0.242, 6.26, 22.993], [2.542, 4.776, 18.466], [10.239, 5.586, 13.829], [-0.117, 7.491, 18.592], [9.324, 8.012, 22.508], [1.355, 8.012, 22.713], [6.35, 1.199, 12.66], [9.373, 2.763, 24.467], [6.933, 9.761, 24.517], [6.932, 6.256, 24.522], [3.641, 4.534, 16.769], [5.49, 9.76, 22.995], [-0.029, 6.307, 20.898], [7.712, 4.367, 18.821], [1.682, 2.761, 24.528], [6.48, 6.282, 19.105], [6.879, 2.487, 19.549], [2.689, 6.24, 20.659], [1.683, 9.761, 24.527], [-0.041, 4.437, 19.219], [2.827, 8.01, 24.104], [6.604, 1.01, 22.701], [4.075, 4.518, 22.517], [1.355, 1.01, 22.714], [2.806, 9.87, 20.177], [0.242, 2.76, 22.996], [2.726, 2.767, 20.387], [4.241, 8.276, 16.936], [5.068, 1.257, 19.063], [9.374, 9.757, 24.467], [8.079, 8.007, 24.094], [1.264, 6.09, 19.266], [6.932, 2.758, 24.516], [9.366, 8.082, 20.346], [6.297, 9.815, 19.175], [0.241, 9.76, 22.996], [3.68, 8.078, 20.399], [6.605, 4.51, 22.702], [5.24, 1.078, 15.02], [5.381, 10.026, 17.354], [9.045, 4.268, 15.767], [6.602, 8.008, 22.709], [2.827, 4.51, 24.104], [9.374, 6.258, 24.464], [8.078, 4.508, 24.092], [7.616, 0.676, 19.521], [5.332, 3.664, 15.803], [4.124, 6.261, 24.479], [7.003, 6.136, 17.105], [1.682, 6.261, 24.524], [3.895, 4.478, 20.284], [5.617, 4.728, 12.688], [5.058, 7.921, 18.864], [4.126, 9.763, 24.473], [5.488, 6.258, 23.0], [5.535, 8.43, 15.368], [0.167, 7.415, 15.795], [9.044, 4.647, 20.391], [0.141, 10.055, 17.349], [3.322, 2.454, 17.087], [7.625, 8.303, 19.184], [2.879, 0.293, 12.68], [9.878, 4.758, 10.557], [2.553, 9.057, 16.241], [0.927, 2.089, 18.242], [5.729, 2.447, 13.95], [5.254, 9.688, 20.875], [7.966, 6.223, 20.511], [9.971, 0.242, 12.791], [8.0, 8.392, 16.288], [0.101, 2.676, 13.776], [2.418, 7.757, 18.502], [0.982, 8.546, 17.196], [7.372, 3.278, 14.41], [9.171, 4.022, 13.896]]}, "run_times": ["melt and quench of 2 cells with the learned potential PET-MAD, 64 runs (164 atoms): 2,164 to 11,485 s each on 4 vCPUs (AMD EPYC, Intel Xeon).", "r²SCAN relaxation, 126 runs (164 atoms): 118 to 1,470 s each on 16 vCPUs (AMD EPYC, Intel Xeon).", "HSE06 single point, 4 runs (164 atoms): 446 to 1,003 s each on 16 vCPUs (AMD EPYC, Intel Xeon)."]}